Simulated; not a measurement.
{"formula": "Ti2CrFeIr2Al2", "space_group": "P-4m2", "property": "electric field gradients and quadrupole couplings", "method": {"name": "r²SCAN", "program": "dft", "known_error": "These runs use the DFT code's usual PAW data, as the ground state did."}, "notes": ["The gradients are for atoms at rest. Vzz is the tensor's principal value of largest size. A coupling is the size of eQVzz/h, for the isotope's tabulated quadrupole moment Q (Stone, IAEA, INDC(NDS)-0833, 2021). A site's number counts its element's sites in the structure's order.", "Spin–orbit coupling is left out, which can move the gradients at and beside Ir. In our tests it moved some heavy elements' by next to nothing, and Bi's in Bi₂Se₃ by over half.", "The remaining notes are on the crystal's structure and ground state.", "r²SCAN puts the magnetic metals Cr, Fe and Co too low in energy beside many of their compounds, so one that has been made can seem unstable, most of all where that element is among its competing phases.", "r²SCAN can give a metal moments that are too large, or that the real one lacks, and can choose the wrong order."], "caution": "Some of these results are doubtful; see the notes after them.", "values": {"sites": {"Ti": {"Vzz_1e21_V_per_m2": -1.34, "asymmetry": 0.95, "isotope": "49Ti", "quadrupole_coupling_size_MHz": 8.0, "highest_NQR_line_MHz": 1.55}, "Cr": {"Vzz_1e21_V_per_m2": -1.0, "asymmetry": 0.28, "isotope": "53Cr", "quadrupole_coupling_size_MHz": 3.63, "highest_NQR_line_MHz": 1.84}, "Fe": {"Vzz_1e21_V_per_m2": 1.39, "asymmetry": 0.44}, "Ir1": {"Vzz_1e21_V_per_m2": 3.58, "asymmetry": 0.0, "Vzz_axis": "along c", "isotope": "191Ir", "quadrupole_coupling_size_MHz": 70.7, "highest_NQR_line_MHz": 35.4}, "Ir2": {"Vzz_1e21_V_per_m2": 3.34, "asymmetry": 0.0, "Vzz_axis": "along c", "isotope": "191Ir", "quadrupole_coupling_size_MHz": 65.9, "highest_NQR_line_MHz": 32.9}, "Al": {"Vzz_1e21_V_per_m2": 0.04}}}, "structure": {"cell": {"a": 4.274, "c": 6.083}, "sites": [["Ti", "2g", 0, 0.5, 0.2623], ["Cr", "1a", 0, 0, 0], ["Fe", "1c", 0.5, 0.5, 0.5], ["Ir", "1b", 0.5, 0.5, 0], ["Ir", "1d", 0, 0, 0.5], ["Al", "2g", 0, 0.5, 0.7413]], "relaxed_in": "r²SCAN", "starting_structure": "a calculated one from the Open Quantum Materials Database"}, "ground_state": {"method": "r²SCAN", "program": "dft", "energy_above_hull_meV_per_atom": 12, "magnetic_order": "antiferromagnetic"}, "notes_on_the_results": {"notes": ["By Löwdin's projections in the DFT code, Ir1's d orbitals hold 8.05 electrons, and dxy + dx²−y² − (dxz + dyz)/2 − dz² is −0.03, with z along the axis of Vzz; Ir2's d orbitals hold 8.04 electrons, and dxy + dx²−y² − (dxz + dyz)/2 − dz² is +0.03, with z along the axis of Vzz. These counts move charge from anions to cations, so they compare only between sites with like neighbours, and to about 0.03 electron. A positive imbalance makes Vzz more positive, but uneven p orbitals, which aren't counted, often outweigh it.", "The gradient at Ir1 and Ir2 is less sure than the known error says.", "At Ti, Cr, Fe and Al, a coarser mesh of k-points may change the gradient by up to a quarter, or by 0.04 × 10²¹ V/m² where it is small.", "At Al the asymmetry comes out as 0.62, and 27Al's coupling and highest NQR line as 0.139 and 0.039 MHz. Only Vzz is given as a value, and it shows only that the gradient is near zero, since in a metal so small a one may be mostly the k-mesh's noise.", "The gradients are those of the magnetic state, whose order, uneven filling of the orbitals or slight distortion can give a site a gradient or an asymmetry that the structure's symmetry forbids. Where it makes a site's atoms differ, the largest is given. Vzz runs from +1.17 to +3.58 at Ir1. An NQR line leaves out the hyperfine field of that order, which would split it.", "Where the asymmetry is near 1, Vzz's sign and axis say little."]}, "run_times": {"this_property": ["r²SCAN single point with electric field gradients (32 atoms, 216 k-points, spin-polarised): 89 s on 16 vCPUs (AMD EPYC).", "r²SCAN single point with electric field gradients on a coarser k-mesh as a check (32 atoms, 128 k-points, spin-polarised): 3.8 min on 4 vCPUs (Intel Xeon).", "r²SCAN single point (32 atoms, 256 k-points, spin-polarised): 3.5 min on 16 vCPUs (AMD EPYC).", "Together these used 95 vCPU-minutes."]}}